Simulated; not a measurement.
{"formula": "Na5Cd3F12", "space_group": "P-62m", "property": "magnetic ground state among collinear orders", "method": {"name": "r²SCAN", "program": "dft", "known_error": "On oxides and halides that come out as metals without a U in our tests, it told rightly whether a magnet has a net moment or is an antiferromagnet in 25 of 44, and gave moments to 32 of 38 that have no magnetic order. Its competing phases and elements may have used any of our builds. Put on one zero, their energies agreed within 0.13 meV per atom in nine of ten, but about one magnetic run in fifty ended in another state."}, "notes": ["The moments are spins alone, and a site's is that within a sphere whose radius is about 0.4 of its atom's shortest bond.", "A label such as F1 counts that element's sites, in the structure's order.", "r²SCAN can give a metal moments that are too large, or that the real one lacks, and can choose the wrong order."], "caution": "Some of these results are doubtful; see the notes after them.", "values": {"magnetic_order": "ferromagnetic", "kind_of_order_is_decided_in_this_method": false, "net_moment_μB_per_formula_unit": 1.0, "magnetisation_T": 0.043, "site_moments_μB": {"Cd": 0.07, "F1": 0.06, "F2": 0.04, "F3": 0.09}, "spin_polarisation_at_fermi_level_percent": -100, "whole_band_gap_of_the_insulating_spin_eV": 5.14, "list_of_orders": [{"order": "parallel spins", "energy_meV_per_magnetic_atom": 0}, {"order": "no moments", "energy_meV_per_magnetic_atom": 19.2}]}, "structure": {"cell": {"a": 9.497, "c": 3.46}, "sites": [["Na", "2c", "1/3", "2/3", 0], ["Na", "3f", 0.2841, 0, 0], ["Cd", "3g", 0.6597, 0, 0.5], ["F", "3f", 0.5185, 0, 0], ["F", "3f", 0.8108, 0, 0], ["F", "6k", 0.1947, 0.4535, 0.5]], "relaxed_in": "r²SCAN", "starting_structure": "a calculated one from the Alexandria database"}, "ground_state": {"method": "r²SCAN", "program": "dft", "energy_above_hull_meV_per_atom": 43}, "notes_on_the_results": {"notes": ["A rougher run with slight opposed spins ended close enough in energy to parallel spins that those may not be the lowest, so the kind of order isn't decided.", "By their coarse meshes of k-points, the list's energies can be several meV off.", "The polarisation is averaged over about 0.1 eV, and is negative since it favours the minority spin.", "This is the lowest state found from seven collinear starts. The list's distances and energies, per Cd, are from rougher runs with fewer k-points, on the structure relaxed from parallel spins. With the full k-points, and relaxed only where that promised a gain, the best other state lies 19.3 meV per Cd higher. One rougher run, whose opposed spins are slight within the atomic spheres, ended 7.4 meV per Cd above parallel spins, and isn't counted among the other states. So parallel spins may lead by less or not at all.", "It is a half-metal, with its gap in the majority spin. The crystal's carriers and moments are those of holes in its anions' p bands. A functional without exact exchange spreads such holes too far, and so can a hybrid on the same symmetric structure. A real crystal would probably trap them, on single anions or in bonds between two, and not be a magnetic metal."]}}